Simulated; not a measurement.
{"formula": "Ba4MnPa3O12", "space_group": "Im-3m", "property": "relaxed structure and formation energy", "method": {"name": "r²SCAN", "program": "dft", "known_error": "On compounds of Pa to Cm in our tests, with or without rVV10, it missed over 50 measured formation enthalpies by 0.07 to 0.08 eV per atom and 147 volumes by 2.2% on average. Its competing phases and elements may have used any of our builds. Put on one zero, their energies agreed within 0.13 meV per atom in nine of ten, but about one magnetic run in fifty ended in another state."}, "notes": ["A learned potential took the relaxation's first steps, and DFT finished it. No distortion of lower symmetry was looked for, except any that an order of spins or orbitals brings, so the crystal may be unstable against one.", "The values with spin–orbit coupling rest on a further run, with no atom moved and the spins started along c. All the others leave it out. With Pa to Cm we haven't tested the coupling's effect on the formation energy against measurement, and it can differ much between functionals and between programs.", "The hull is built from a list of measured and predicted phases of these elements, in the same method. Most of those were relaxed by a learned potential and then loosely by DFT, which in a few left the potential's cell as it was.", "In our tests the cohesive energies of 22 transition metals missed by 0.4 eV per atom on average, and a compound carries its elements' errors in proportion.", "In our tests the cohesive energies of Th to Cm missed by up to 1 eV per atom.", "The states at the Fermi level are averaged over about 0.1 eV.", "A label such as O1 counts that element's sites, in the structure's order.", "Our list of phases has no other structure of this formula, so none was compared.", "Few compounds of Pa have been made, so a missing competing phase is likelier than usual.", "Protactinium has no stable isotope, so this crystal is radioactive.", "Without a U, r²SCAN can turn an insulating oxide or halide with moments into a metal.", "r²SCAN can give a metal moments that are too large, or that the real one lacks, and can choose the wrong order."], "caution": "Some of these results are doubtful; see the notes after them.", "values": {"formation_energy_eV_per_atom": -3.353, "energy_above_hull_meV_per_atom": 84, "cohesive_energy_eV_per_atom": 6.58, "band_gap_eV": 0.0, "states_at_fermi_level_per_eV_per_atom": 0.65, "unenhanced_sommerfeld_coefficient_mJ_per_K2_per_mol_of_atoms": 1.54, "density_g_per_cm3": 7.3, "volume_Å3_per_atom": 16.94, "magnetic_order": "ferromagnetic", "kind_of_order_is_decided_in_this_method": true, "net_moment_μB_per_formula_unit": 6.0, "formation_energy_with_spin_orbit_eV_per_atom": -3.367, "band_gap_with_spin_orbit_eV": 0.0, "states_at_fermi_level_with_spin_orbit_per_eV_per_atom": 0.65, "dimensions_of_bonding": 3, "is_polar": false, "nearest_neighbours_Å": {"Pa–O": 2.14, "Mn–O": 2.25, "Ba–O": 3.11}, "neighbours": {"Ba": "12 O at 3.11 Å [BaO₁₂ cuboctahedron]", "Mn": "6 O at 2.25 Å [MnO₆ octahedron]", "Pa": "6 O (2 at 2.14 and 4 at 2.20 Å) [PaO₆ octahedron]", "O1": "2 Pa at 2.20 Å (180° apart) and 4 Ba at 3.11 Å", "O2": "1 Pa at 2.14 Å, 1 Mn at 2.25 Å and 4 Ba at 3.11 Å"}, "shortest_distances_of_other_pairs_Å": {"Ba–Mn": 3.8, "Ba–Pa": 3.8}, "lowest_mixture_of_other_formulas": [{"formula": "Ba2Pa2O7", "space_group": "Imma", "share_of_atoms": 0.642, "formation_energy_eV_per_atom": -3.695, "structure_is_by_analogy": true}, {"formula": "Ba4Pa2O9", "space_group": "P2_1/c", "share_of_atoms": 0.25, "formation_energy_eV_per_atom": -3.489, "structure_is_by_analogy": true}, {"formula": "Ba2Mn2O5", "space_group": "Ama2", "share_of_atoms": 0.075, "formation_energy_eV_per_atom": -2.591, "structure_is_from": "our own calculations"}, {"formula": "Mn", "share_of_atoms": 0.033}], "energy_above_that_mixture_meV_per_atom": 84}, "structure": {"cell": {"a": 8.783}, "sites": [["Ba", "8c", 0.25, 0.25, 0.25], ["Mn", "2a", 0, 0, 0], ["Pa", "6b", 0, 0.5, 0.5], ["O", "12d", 0.25, 0, 0.5], ["O", "12e", 0.2558, 0, 0]], "relaxed_in": "r²SCAN", "before_relaxation": {"source": "a calculated one from the Alexandria database", "space_group": "Im-3m", "cell": {"a": 8.859}, "sites": [["Ba", "8c", 0.25, 0.25, 0.25], ["Mn", "2a", 0, 0, 0], ["Pa", "6b", 0, 0.5, 0.5], ["O", "12d", 0.25, 0, 0.5], ["O", "12e", 0.2574, 0, 0]]}}, "notes_on_the_results": {"notes": ["Through its 12 O, Ba shares faces with 6 Ba, 2 Mn and 6 Pa, and corners with 12 Ba. Through its 6 O, Mn shares faces with 8 Ba, and corners with 6 Pa. Through its 6 O, Pa shares faces with 8 Ba, and corners with 2 Mn and 4 Pa (Pa–O–Pa 180°).", "The formation energy is relative to bcc Ba, antiferromagnetic δ-Mn (lower in r²SCAN than its usual form), tetragonal Pa and O₂ molecules.", "The Mn ions lie on a symmetry axis and, by a rough count from the net moment, may have their d level partly filled. Uniform strains that split it led to no clearly lower state, but no run started from a Jahn–Teller distortion that alternates from ion to ion. So r²SCAN could have missed a gap that needs such a distortion, or an order of the orbitals or charges.", "Its Fermi level lies about 0.1 eV above a gap of about 1.6 eV, with 1 electron between them for every 20 atoms, and about 0.2 eV below a gap of about 0.5 eV, with 2 holes between them for every 20 atoms. A functional without exact exchange, or a high symmetry, can spread out a carrier that the real crystal traps. r²SCAN puts the filled 5f levels of protactinium too high and the empty ones too low, which can close a gap, and then makes its magnetic order unreliable."]}, "run_times": {"relaxation_and_ground_state": ["The learned potential PET-OMat, first guess at the structure, which DFT may not use (20 atoms): 6 s on 4 vCPUs (Intel Xeon).", "r²SCAN single point, 9 runs (20 atoms, spin-polarised): from 19 s (3×3×3 k-mesh) to 33 s (128 k-points, light settings) on 4 vCPUs (AMD EPYC), summing to 3.8 min.", "r²SCAN single point, 6 runs (spin-polarised): from 12 s (20 atoms, 7×7×7 k-mesh) to 87 s (80 atoms, 32 k-points, light settings) on 16 vCPUs (AMD EPYC), summing to 3.5 min.", "r²SCAN relaxation (20 atoms, 5×5×5 k-mesh, spin-polarised, 5 steps): 18 s on 16 vCPUs (AMD EPYC).", "r²SCAN single point with band energies, 3 runs (20 atoms, 256 k-points, spin-polarised): from 26 s (bands at 37 k-points) to 27 s (bands at 12 k-points) on 16 vCPUs (AMD EPYC), summing to 80 s.", "r²SCAN single point with density of states (20 atoms, 4×4×4 k-mesh, 8×8×8 k-mesh for the density of states, spin-polarised): 26 s on 16 vCPUs (AMD EPYC).", "r²SCAN+SOC single point with density of states (20 atoms, 4×4×4 k-mesh, 8×8×8 k-mesh for the density of states): 58 s on 16 vCPUs (AMD EPYC).", "Together these used 2.0 vCPU-hours."]}}